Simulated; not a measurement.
{"formula": "Zn", "space_group": "P6_3/mmc", "property": "relaxed structure and ground state", "method": {"name": "BEEF-vdW", "program": "VASP 6.6.1", "in_general": "The crystal is relaxed with density functional theory in VASP, a plane-wave PAW code, using BEEF-vdW, a nonlocal van der Waals functional that was trained on molecules, solids and surfaces, with spin. DFT starts from a learned potential's guess (PET-MAD or PET-OMat) where that lies near the starting structure, and from the starting structure too where the guess goes far. A few collinear magnetic orders are tried wherever a moment survives, and the relaxation keeps the starting symmetry unless such an order lowers it. All this is at 0 K, for perfectly ordered crystals, without zero-point energy, spin–orbit coupling or a Hubbard U. VASP gives the energies, forces and stresses, and our own optimiser moves the atoms and the cell, with the stress corrected for the finite cutoff."}, "values": {"volume_Å3_per_atom": 16.04, "density_g_per_cm3": 6.77, "formation_energy_eV_per_atom": 0.0, "band_gap_eV": 0.0, "magnetic_order": "none"}, "structure": {"cell": {"a": 2.646, "c": 5.292}, "sites": [["Zn", "2c", "1/3", "2/3", 0.25]], "relaxed_in": "BEEF-vdW", "starting_structure": "a measured one from the Crystallography Open Database", "before_relaxation": {"space_group": "P6_3/mmc", "cell": {"a": 2.665, "c": 4.947}, "sites": [["Zn", "2c", "1/3", "2/3", 0.25]]}}, "measured": ["Measured at an unlisted temperature: a = 2.665 Å and c = 4.947 Å (Wyckoff, Crystal Structures, volume 1, 1963; COD 9008522). The relaxed volume is 5.5% larger."], "notes_on_the_results": {"notes": ["Relaxed Zn: space group P6_3/mmc, 2 atoms in the primitive cell, 16.04 Å³ per atom, 6.77 g/cm³", "Neighbours: Zn has 12 Zn (6 at 2.65 and 6 at 3.06 Å) [anticuboctahedron].", "DFT ends in this structure both from the starting structure and from a learned potential's guess.", "Formation energy: 0.000 eV per atom, from hcp Zn (space group P6_3/mmc).", "Magnetism: no moments. No lower state came from starting with parallel spins.", "Band gap (BEEF-vdW): none, so it is a metal. The density of states at the Fermi level, averaged over about 0.1 eV, is 0.21 per eV per atom."]}, "run_times": {"this_calculation": ["VASP, BEEF-vdW single point, 4 runs (2 atoms, light settings): from 8 s (1,568 k-points) to 17 s (196 k-points, spin-polarised) on 16 vCPUs, summing to 46 s.", "The learned potential PET-OMat, finite-difference Hessian to precondition DFT's relaxation, 5 runs (2 atoms): 8 to 9 s each on 4 vCPUs (AMD EPYC), summing to 42 s.", "VASP, BEEF-vdW relaxation, 5 runs (2 atoms): from 52 s (1,800 k-points, 5 steps) to 2.0 min (4,400 k-points, 5 steps) on 16 vCPUs, summing to 7.2 min.", "VASP, BEEF-vdW single point with band energies (2 atoms, 1,800 k-points, bands at 272 k-points): 27 s on 16 vCPUs (AMD EPYC).", "Together these used 2.3 vCPU-hours."]}}